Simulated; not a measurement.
{"series": "Exchange of Cl in MoO2Cl2 with a co-reactant, in the gas", "what_changes": "the co-reactant", "about": "These values are gathered from the members' own records, and the series may have further members that aren't given here. A pair of members is compared in the methods that have both. The methods disagree on it if two put it in opposite orders, each by more than any stated margin, and it's otherwise too close to tell if one is within that margin. Signs are counted likewise. A percentage is null where the mean size is within the margin. Agreement between methods doesn't show that they're right.", "quantities": [{"quantity": "the reaction's enthalpy at 298 K, in kJ/mol", "methods_and_checks": ["Single points, in Gaussian bases, on PBE0-D3(BJ) structures, with shared vibrational and spin–orbit terms. CCSD(T) is in a triple-zeta basis, with MP2's correction to quadruple zeta. A member may never have been made. The check that follows covers only the members that are marked as within it. On 30 measured exchange enthalpies (nearly all the mean, per ligand, of replacing all of a centre's halides, methyls or hydrides with HF or water), ωB97M-V is off by a mean of 5 kJ/mol (11%), and passes the marks that were set beforehand."], "members": [{"member": "H2, which leaves H on the centre and gives H–Cl", "ωB97M-V": 112.6, "PBE0-D3(BJ)": 120.6, "r²SCAN-D4": 135.4, "ωB97M(2)": 122.6, "CCSD(T)": 115.7}, {"member": "SiH4, which leaves H on the centre and gives SiH3–Cl", "ωB97M-V": 38.8, "PBE0-D3(BJ)": 48.8, "r²SCAN-D4": 58.0, "ωB97M(2)": 50.6, "CCSD(T)": 43.0}, {"member": "HF, which leaves F on the centre and gives H–Cl", "ωB97M-V": -1.2, "PBE0-D3(BJ)": 7.1, "r²SCAN-D4": -0.7, "ωB97M(2)": 6.2, "CCSD(T)": 9.7}, {"member": "NH3, which leaves NH2 on the centre and gives H–Cl", "ωB97M-V": 38.9, "PBE0-D3(BJ)": 42.0, "r²SCAN-D4": 45.6, "ωB97M(2)": 46.7, "CCSD(T)": 40.1}, {"member": "H2O, which leaves OH on the centre and gives H–Cl", "ωB97M-V": 20.8, "PBE0-D3(BJ)": 26.4, "r²SCAN-D4": 23.4, "ωB97M(2)": 27.6, "CCSD(T)": 26.0}], "agreement": {"margin": 4.0, "all methods": {"on_each_member's_sign": {"agree": 4, "disagree": 0, "too_close_to_tell": 1}, "on_each_pair's_order": {"agree": 9, "disagree": 0, "too_close_to_tell": 1}}, "PBE0-D3(BJ) against ωB97M-V": {"on_each_member's_sign": {"agree": 4, "disagree": 0, "too_close_to_tell": 1}, "on_each_pair's_order": {"agree": 9, "disagree": 0, "too_close_to_tell": 1}, "mean_difference": 7.0, "mean_absolute_difference_as_percent_of_the_mean_size": 16.5, "mean_absolute_difference_in_changes_between_members_as_percent_of_their_mean_size": 6.7}, "r²SCAN-D4 against ωB97M-V": {"on_each_member's_sign": {"agree": 4, "disagree": 0, "too_close_to_tell": 1}, "on_each_pair's_order": {"agree": 9, "disagree": 0, "too_close_to_tell": 1}, "mean_difference": 10.4, "mean_absolute_difference_as_percent_of_the_mean_size": 24.4, "mean_absolute_difference_in_changes_between_members_as_percent_of_their_mean_size": 24.9}, "ωB97M(2) against ωB97M-V": {"on_each_member's_sign": {"agree": 4, "disagree": 0, "too_close_to_tell": 1}, "on_each_pair's_order": {"agree": 9, "disagree": 0, "too_close_to_tell": 1}, "mean_difference": 8.76, "mean_absolute_difference_as_percent_of_the_mean_size": 20.6, "mean_absolute_difference_in_changes_between_members_as_percent_of_their_mean_size": 5.1}, "CCSD(T) against ωB97M-V": {"on_each_member's_sign": {"agree": 4, "disagree": 0, "too_close_to_tell": 1}, "on_each_pair's_order": {"agree": 9, "disagree": 0, "too_close_to_tell": 1}, "mean_difference": 4.92, "mean_absolute_difference_as_percent_of_the_mean_size": 11.6, "mean_absolute_difference_in_changes_between_members_as_percent_of_their_mean_size": 8.8}}}, {"quantity": "the saddle point's enthalpy over the separate reactants at 298 K, in kJ/mol", "methods_and_checks": ["Single points, in Gaussian bases, on PBE0-D3(BJ) structures, with shared vibrational and spin–orbit terms. CCSD(T) is in a triple-zeta basis, with MP2's correction to quadruple zeta. A member may never have been made. The check that follows covers only the members that are marked as within it. A check on 9 measured activation energies (of β-hydride elimination from alkyls of B, Al and Ga, and of the decay of SiH4, Si2H6 and GeH4) missed its marks, as only 5 gave a saddle in PBE0. With ωB97M-V added for such saddles, 9 of the same cases give one, and ωB97M-V is off by a mean of 10 kJ/mol (6.3%), and most on Si2H6, whose saddle lies under its products. Its changes between like molecules are 83% off, and too few are clear for a verdict. Any complex of the two reactants isn't calculated here. Where a Lewis acid meets a base such as NH3 or H2O, the barrier from their complex can be higher by 100 kJ/mol or more."], "members": [{"member": "H2, which leaves H on the centre and gives H–Cl", "ωB97M-V": 146.7, "PBE0-D3(BJ)": 137.2, "r²SCAN-D4": 144.2, "ωB97M(2)": 148.8, "CCSD(T)": 145.6}, {"member": "SiH4, which leaves H on the centre and gives SiH3–Cl", "ωB97M-V": 106.9, "PBE0-D3(BJ)": 97.5, "r²SCAN-D4": 104.2, "ωB97M(2)": 107.7, "CCSD(T)": 105.0}, {"member": "HF, which leaves F on the centre and gives H–Cl", "ωB97M-V": 38.4, "PBE0-D3(BJ)": 39.6, "r²SCAN-D4": 27.1, "ωB97M(2)": 39.2, "CCSD(T)": 43.8}, {"member": "NH3, which leaves NH2 on the centre and gives H–Cl", "ωB97M-V": 70.0, "PBE0-D3(BJ)": 60.3, "r²SCAN-D4": 59.6, "ωB97M(2)": 72.7, "CCSD(T)": 69.6}, {"member": "H2O, which leaves OH on the centre and gives H–Cl", "ωB97M-V": 48.6, "PBE0-D3(BJ)": 45.6, "r²SCAN-D4": 38.8, "ωB97M(2)": 49.1, "CCSD(T)": 50.1}], "agreement": {"margin": 4.0, "all methods": {"on_each_member's_sign": {"agree": 5, "disagree": 0}, "on_each_pair's_order": {"agree": 10, "disagree": 0}}, "PBE0-D3(BJ) against ωB97M-V": {"on_each_member's_sign": {"agree": 5, "disagree": 0}, "on_each_pair's_order": {"agree": 10, "disagree": 0}, "mean_difference": -6.08, "mean_absolute_difference_as_percent_of_the_mean_size": 8.0, "mean_absolute_difference_in_changes_between_members_as_percent_of_their_mean_size": 10.3}, "r²SCAN-D4 against ωB97M-V": {"on_each_member's_sign": {"agree": 5, "disagree": 0}, "on_each_pair's_order": {"agree": 10, "disagree": 0}, "mean_difference": -7.34, "mean_absolute_difference_as_percent_of_the_mean_size": 8.9, "mean_absolute_difference_in_changes_between_members_as_percent_of_their_mean_size": 9.2}, "ωB97M(2) against ωB97M-V": {"on_each_member's_sign": {"agree": 5, "disagree": 0}, "on_each_pair's_order": {"agree": 10, "disagree": 0}, "mean_difference": 1.38, "mean_absolute_difference_as_percent_of_the_mean_size": 1.7, "mean_absolute_difference_in_changes_between_members_as_percent_of_their_mean_size": 2.1}, "CCSD(T) against ωB97M-V": {"on_each_member's_sign": {"agree": 5, "disagree": 0}, "on_each_pair's_order": {"agree": 10, "disagree": 0}, "mean_difference": 0.7, "mean_absolute_difference_as_percent_of_the_mean_size": 2.5, "mean_absolute_difference_in_changes_between_members_as_percent_of_their_mean_size": 6.3}}}]}